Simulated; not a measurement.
{"formula": "Ti2AlN", "space_group": "P6_3/mmc", "property": "relaxed structure and ground state", "method": {"name": "r²SCANh", "program": "dft", "in_general": "The crystal is relaxed with density functional theory in a plane-wave PAW code, using r²SCANh, a hybrid of r²SCAN with a tenth of exact exchange, with spin. DFT starts from a learned potential's guess (PET-MAD or PET-OMat) where that lies near the starting structure, and from the starting structure too where the guess goes far. A few collinear magnetic orders are tried wherever a moment survives, and the relaxation keeps the starting symmetry unless such an order lowers it. All this is at 0 K, for perfectly ordered crystals, without zero-point energy, spin–orbit coupling, a Hubbard U or long-range dispersion forces. Here r²SCAN relaxes each crystal first and searches its magnetic orders. r²SCANh then relaxes it again on a coarser k-mesh, and its energy is corrected to the usual mesh by the change that r²SCAN shows between the two. That leaves an error of about 2 meV per atom in an insulator, and up to 20 in a metal. Where both functionals give a crystal no moments and a gap of over 0.15 eV, and r²SCAN shows that the coarser mesh displaces its structure, that is corrected in the same way."}, "notes": ["r²SCANh began from r²SCAN's result, and ran on a coarser k-mesh. Its energy is corrected to the usual mesh by the change that r²SCAN shows between the two, which in a metal leaves it uncertain by 5 to 20 meV per atom."], "values": {"volume_Å3_per_atom": 12.94, "density_g_per_cm3": 4.39, "formation_energy_eV_per_atom": -1.297, "band_gap_eV": 0.0, "magnetic_order": "none"}, "structure": {"cell": {"a": 2.964, "c": 13.598}, "sites": [["Ti", "4f", "1/3", "2/3", 0.5859], ["Al", "2c", "1/3", "2/3", 0.25], ["N", "2a", 0, 0, 0]], "relaxed_in": "r²SCANh", "starting_structure": "a calculated one from the Materials Project", "before_relaxation": {"space_group": "P6_3/mmc", "cell": {"a": 2.98, "c": 13.624}, "sites": [["Ti", "4f", "1/3", "2/3", 0.5858], ["Al", "2c", "1/3", "2/3", 0.25], ["N", "2a", 0, 0, 0]]}}, "notes_on_the_results": {"notes": ["Relaxed Ti₂AlN: space group P6_3/mmc, 8 atoms in the primitive cell, 12.94 Å³ per atom, 4.39 g/cm³", "Neighbours: Ti has 3 N at 2.07 Å, 3 Al at 2.81 Å and 9 Ti (3 at 2.90 and 6 at 2.96 Å). Al has 6 Ti at 2.81 Å and 6 Al at 2.96 Å [anticuboctahedron]. N has 6 Ti at 2.07 Å [NTi₆ octahedron].", "Formation energy: −1.297 eV per atom, from ω-Ti (space group P6/mmm, ferrimagnetic in the lowest state that our search found in r²SCANh, unlike the real metal; r²SCANh puts this form 41 meV per atom lower than hcp Ti), fcc Al (space group Fm-3m) and N₂ molecules.", "Magnetism: no moments. No lower state with moments came from a search in r²SCAN, or from a start with high spins in r²SCANh.", "r²SCAN had relaxed the crystal to 13.06 Å³ per atom.", "Band gap (r²SCANh): none, so it is a metal."]}, "run_times": {"this_calculation": ["r²SCAN single point, 7 runs (8 atoms): from 6 s (162 k-points) to 17 s (1,156 k-points) on 4 vCPUs (Intel Xeon), summing to 80 s.", "r²SCAN relaxation (8 atoms, 441 k-points, 6 steps): 20 s on 4 vCPUs (Intel Xeon).", "r²SCAN relaxation (8 atoms, 1,156 k-points, 4 steps): 8 s on 16 vCPUs (Intel Xeon).", "r²SCANh single point, 3 runs (8 atoms, 162 k-points): from 21 s to 49 s (spin-polarised) on 16 vCPUs, summing to 1.7 min.", "PBEsol+U single point, 2 runs (8 atoms, 50 k-points, spin-polarised): 6 to 7 s each on 4 vCPUs (Intel Xeon).", "PBEsol+U search for the lowest filling of the orbitals (8 atoms, 50 k-points, spin-polarised, light settings): 24 s on 4 vCPUs (Intel Xeon).", "r²SCANh single point, with its SCF unconverged, 2 runs (8 atoms, 162 k-points, spin-polarised): 40 to 80 s each on 16 vCPUs.", "r²SCANh relaxation (8 atoms, 162 k-points, 5 steps): 58 s on 16 vCPUs (AMD EPYC).", "Together these used 86 vCPU-minutes."]}}